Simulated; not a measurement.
{"formula": "SrZrF6", "space_group": "R-3m", "property": "spin–orbit splittings at the band edges", "method": {"name": "r²SCAN with spin–orbit coupling", "program": "dft", "known_error": "In our tests on 11 semiconductors with no atom heavier than tellurium, r²SCAN's split-off energies were typically 5% under the measured ones (in Carrier and Wei, arXiv:cond-mat/0403409), while its gaps are usually too narrow, and its spin splittings have had only one test against measurement (Sakano et al., arXiv:1205.3005)."}, "notes": ["The bands, and so the gap, were made self-consistent with spin–orbit coupling, with no atom moved.", "The crystal has an inversion, which with time reversal keeps every level twofold, so no band's spins are split.", "The remaining notes are on the crystal's structure and ground state.", "The gap of a halide in r²SCAN is typically 25 to 35% too narrow, by our tests."], "caution": "Some of these results are doubtful; see the notes after them.", "structure": {"cell": {"a": 7.281, "c": 7.406}, "sites": [["Sr", "3a", 0, 0, 0], ["Zr", "3b", 0, 0, 0.5], ["F", "18h", 0.1244, 0.8756, 0.6695]], "relaxed_in": "r²SCAN", "starting_structure": "a guess, made by putting other elements into a known structure and scaling its cell"}, "values": {"r²SCAN_gap_without_the_coupling_eV": 7.09, "r²SCAN_gap_with_the_coupling_eV": 7.08, "valence_top_at": "Γ", "conduction_bottom_at": "Γ", "valence_spin_splitting_meV": 0, "valence_spin_splitting_coefficient_α_eV_Å": 0, "conduction_spin_splitting_meV": 0, "conduction_spin_splitting_coefficient_α_eV_Å": 0}, "ground_state": {"method": "r²SCAN", "program": "dft", "energy_above_hull_meV_per_atom": 93, "magnetic_order": "none"}, "notes_on_the_results": {"notes": ["Without the coupling, the conduction edge at Γ has three levels within 192 meV. With it, the second pair of levels there lies 155 meV higher than the first, and the third 248 meV higher. The closest fit to one threefold level has a split-off energy of 115 meV, with the reverse of the coupling's sign in p orbitals. That doesn't count as a value, since unrelated levels can fit an energy so far under their spread by chance.", "Without the coupling, the valence edge isn't a threefold level that lies clear of the other bands, so it gets no split-off energy.", "The remaining notes are on the crystal's structure and ground state.", "The crystal lies 93 meV per atom above another structure of this formula, one from the Materials Project in space group Cmme."]}, "run_times": {"this_property": ["r²SCAN+SOC single point with band energies (8 atoms, 108 k-points, with a search for the band edges over many further k-points): 9 s on 16 vCPUs (AMD EPYC)."]}}